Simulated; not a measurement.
{"formula": "BaSm2PtO5", "space_group": "P4/mbm", "property": "point defect", "of": {"defect": "F on O's site", "site": ["O", "2b", 0, 0, 0.5]}, "method": {"name": "HSE06 supercell at one k-point, with the atoms held where r²SCAN left them after a search in PBEsol, and corrected for its size", "program": "VASP 6.6.1, with our DFT code for the band gap and the permittivities, and pydefect 0.10.1 for the correction"}, "notes": ["Charges from +1 to −1 were calculated, in a supercell of 72 atoms whose images lie 11.1 Å apart. There, at one mean-value k-point, away from Γ, VASP relaxed twelve defect structures with PBEsol, and then, with r²SCAN, the best at each charge that the defect held. A relaxation stops, often at its first step in the second functional, once it is predicted to gain under 4 meV more in the first or 8 meV in the second, and that gain is counted. One that runs out of steps may have up to 50 meV left. The size correction (after Kumagai and Oba) uses a static permittivity of 23 to 24 by axis. Of two sites it is on the one that is lowest at a charge of +1, by 1.34 eV in PBEsol. Its other charges were started only there, and on another site its levels may differ.", "Only the nearest neighbours are listed, so longer bonds may be left out.", "In such a compound of Pt, HSE06's gap may be too wide as well as too narrow, and the levels' depths err with it.", "The remaining notes are on the crystal's structure and ground state.", "Sm is calculated as trivalent, with its 4f electrons held in the core, so their moment and levels are left out. Its PAW file is pslibrary's, regenerated with an added f projector that was set by agreement with VASP.", "Sm's empty 4f level may really lie below the conduction band, and narrow the gap.", "The gap in r²SCAN is usually too narrow, unless a real 4f level lies inside it.", "With spin–orbit coupling a gap in r²SCAN is usually too narrow, so it needn't be nearer the real one than the gap without.", "The ground state's values with spin–orbit coupling are our DFT code's without it, plus the changes that VASP finds in r²SCAN, since our DFT code can't add it with our PAW files that hold 4f electrons in the core."], "caution": "Some of these results are doubtful; see the notes after them.", "values": {"host_band_gap_eV": 3.9, "stable_charges": null, "transition_levels": [{"charges": "+1/-1", "above_valence_band_eV": null, "below_conduction_band_eV": null}]}, "structure": {"cell": {"a": 6.683, "c": 5.915}, "sites": [["Ba", "2a", 0, 0, 0], ["Sm", "4h", 0.1734, 0.6734, 0.5], ["Pt", "2d", 0, 0.5, 0], ["O", "2b", 0, 0, 0.5], ["O", "8k", 0.3603, 0.8603, 0.256]], "relaxed_in": "r²SCAN", "starting_structure": "a measured one from the Crystallography Open Database"}, "ground_state": {"method": "r²SCAN", "program": "our DFT code", "energy_above_hull_meV_per_atom": 0, "magnetic_order_without_4f_moments": "none"}, "notes_on_the_results": {"notes": ["VASP then ran HSE06 on three of the defect's structures and on the perfect cell, with the atoms held. Those are the states that were stable in r²SCAN or might become so, and the hybrid hasn't tested any other charge. The valence-band top is the perfect cell's highest level, moved by r²SCAN's step from its k-point to the true top, and the gap of 3.9 eV is HSE06's by our DFT code. These values leave out spin–orbit coupling, which narrows the ground state's gap by 0.14 eV. The 4f electrons of Sm are held in the core, so any band edge, level or trapping that they would bring is left out.", "As the Fermi level rises through the gap, the defect's charge seems to go from +1 to −1. (+1/−1) isn't settled: at a charge of 0, the study in r²SCAN, with self-interaction taken out, traps its electron, and the hybrid binds it less than that study does, and by under 0.6 eV if at all, on a structure from that study. Whatever that state's energy, the charges +1 and −1 cross 3.36 eV above the valence-band top and 0.53 eV below the conduction-band bottom, so the donor level is at least that deep. The charge of −1 may not be stable at all, since the state at a charge of 0 may lie lower.", "Counting from the valence-band top, the study from r²SCAN's energies, in the same gap, has (+1/0) at 2.95 eV; (0/−1) unsettled at 3.83 eV. That study's energy at a charge of 0 isn't plain r²SCAN's, whose self-interaction tends to spread a carrier. The trapped electron's energy is taken from its orbital, as calculated in the same structure without that carrier.", "At a charge of +1, it has 4 Sm at 2.57 Å, 8 O at 2.90 Å and 2 Ba at 3.01 to 3.04 Å, where O had 4 Sm at 2.47 Å, 2 Ba at 2.96 Å and 8 O at 2.96 Å. At a charge of −1, it has 4 Sm at 2.46 to 2.67 Å, 8 O at 2.63 to 3.02 Å and 1 Ba at 2.80 Å, where O had 4 Sm at 2.47 Å, 2 Ba at 2.96 Å and 8 O at 2.96 Å (of which 1 Ba is now 3.23 Å away), and lies 0.3 Å off the site.", "With self-interaction taken out, the study in r²SCAN traps an electron 0.94 eV from the conduction-band bottom, at a charge of 0. Methods can differ by half an eV or more on such a carrier, even on one structure.", "These further numbers aren't settled. A state at a charge of 0 isn't counted, since a carrier is bound less than in r²SCAN with its self-interaction taken out. If it is counted, then by HSE06's own states, at +1, 0 and −1, the metastable (+1/0) lies 0.43 eV below the conduction-band bottom.", "The remaining notes are on the crystal's structure and ground state.", "The ground state's band edges weren't searched for again with spin–orbit coupling, so its gap with that may be too wide."], "on_the_method": {"known_error": "Twenty donors' levels were 0.13 eV from measured ones on average, but the eight deeper than 0.1 eV were 0.3 off and the worst 1.2."}}, "run_times": {"this_property": ["Our DFT code, r²SCAN single point (18 atoms, 36 k-points): 8 s on 4 vCPUs (AMD EPYC).", "Our DFT code, HSE06 single point with band energies (18 atoms, 36 k-points, bands at 3 k-points): 2.1 min on 16 vCPUs (AMD EPYC).", "Our DFT code, r²SCAN single point with band energies (18 atoms, 5×5×5 k-mesh, bands at 4 k-points): 15 s on 4 vCPUs (AMD EPYC).", "Our DFT code, r²SCAN DFPT Γ-point phonons, permittivity and Born charges with their ground state (18 atoms, 36 k-points, 128-point k-mesh for the field's response in a reduced basis): 4.1 min on 16 vCPUs (AMD EPYC).", "pydefect, finite-size charge corrections, 16 runs: 2 to 5 s each on 4 vCPUs, summing to 44 s.", "Its runs, timed or not, include those on the perfect crystal, and the semilocal search for the defect's structures."]}}